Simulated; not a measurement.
{"formula": "HfCu4Zn4", "space_group": "I4/mmm", "property": "optical response and colour of a metal", "method": {"name": "r²SCAN", "program": "dft", "known_error": "In our tests on 21 metals, its reflectance near 633 nm missed the measured one by 4 percentage points in the median, but by 19 to 28 in copper, TiN and AuAl₂, and in an earlier test by 38 in VN."}, "notes": ["The spectrum is that of independent particles, without local fields or spin–orbit coupling. The free electrons' damping isn't calculated, but taken as 0.1 eV. The transitions between bands are smeared by 0.1 eV, and their lifetimes, which would smooth peaks and dips, are left out.", "A reflectance is a flat surface's at normal incidence, and the colour is that of its mirror reflection in daylight. They and ε are means over polarisations. The film is free-standing and has that mean ε, and the sunlight is AM1.5G. The sphere is far smaller than the wavelength, and a value for a range is a mean over photon energy.", "r²SCAN puts the filled d bands of Cu too high, so any transitions from them begin too low, in a true metal by some tenths of an eV.", "The lowest plasmon is taken as the first energy at which ε₁ rises through zero with an ε₂ under 2, or under 5 if that zero is sharp. The strongest peak of energy loss can lie far higher. Over 8 eV ε₁ often grazes zero, so the plasmon can be many eV wide, and another zero could have counted. Its energy hasn't been tested against measurement."], "structure": {"cell": {"a": 8.399, "c": 3.506}, "sites": [["Hf", "2a", 0, 0, 0], ["Cu", "8h", 0.3268, 0.3268, 0], ["Zn", "8i", 0.3323, 0, 0]], "relaxed_in": "r²SCAN", "starting_structure": "a calculated one from the Alexandria database"}, "values": {"unscreened_plasma_energy_of_free_electrons_eV": 5.6, "least_unscreened_plasma_energy_over_polarisations_eV": 4.32, "polarisation_of_plasmon_and_onset": "along c", "lowest_plasmon_eV": 11.76, "interband_onset_eV": null, "reflectance_percent": {"450 nm": 58, "550 nm": 61, "633 nm": 62, "650 nm": 62}, "permittivity_at_633_nm": {"ε1": -5.8, "ε2": 24}, "interband_ε2": {"0.5 eV": 63, "0.75 eV": 40, "1 eV": 35, "1.25 eV": 39, "1.5 eV": 27, "2 eV": 23, "3 eV": 12, "5 eV": 8.3}, "plasmonic_quality_−ε1/ε2_at_633_nm": 0.25, "colour_CIELAB": {"L*": 83, "a*": 0, "b*": 3, "C*": 3}, "sunlight_absorbed_by_an_opaque_piece_percent": 34, "daylight_through_a_10_nm_film_percent": 20, "width_of_hyperbolic_range_eV": 0.0, "absorption_of_a_small_sphere_in_water_um2_per_um3": {"400 to 700 nm": 16, "700 to 1350 nm": 3.8}, "mean_interband_ε2_from_800_to_2500_nm": 39}, "ground_state": {"method": "r²SCAN", "program": "dft", "energy_above_hull_meV_per_atom": 93, "magnetic_order": "none"}, "notes_on_the_results": {"notes": ["The free electrons' plasma energy is 5.60 eV (4.3 across c and 7.5 along c). The plasmon is given for light polarised along c, where the crystal conducts best. With the transitions between bands, the lowest plasmon lies at 11.76 eV, where that polarisation's ε₁ rises through zero and ε₂, with the free electrons' part, is 1.2.", "For light polarised along c, the ε₂ of the transitions between bands is already over 1 at 0.3 eV, the lowest energy that is looked at, so no onset is given. A clear window, in which it stays under 1 just above the plasmon, is looked for only where the plasmon lies under 5 eV.", "At 633 nm, depending on the polarisation, it reflects 61% across c and 64% along c, a contrast of 3 points.", "The absorption of a small sphere of it in water has no strong, clear peak between 0.5 and 5 eV, but rises to 63 μm² per μm³ by 5 eV. The sphere's plasmon needs ε₁ near −3.5 and a small ε₂.", "From 0.82 eV to 1.22 eV, ε₁ is negative for one polarisation and positive for another. But to count as hyperbolic it has to be larger in size than ε₂ in both, and no such range is 0.05 eV wide. Within that stretch it comes nearest at 1.05 eV, where ε is 5.0 + 46i across c and −48 + 22i along c."]}, "run_times": {"this_property": ["r²SCAN single point with independent-particle optics (9 atoms, 648 k-points, 121 bands, k·p interpolation between the k-points): 86 s on 4 vCPUs (Intel Xeon)."]}}